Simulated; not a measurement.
{"formula": "K2Li2CeO4", "space_group": "C2/m", "property": "spin–orbit splittings at the band edges", "method": {"name": "r²SCAN with spin–orbit coupling", "program": "dft", "known_error": "In our tests on 11 semiconductors with no atom heavier than tellurium, r²SCAN's split-off energies were typically 5% under the measured ones (in Carrier and Wei, arXiv:cond-mat/0403409), while its gaps are usually too narrow, and its spin splittings have had only one test against measurement (Sakano et al., arXiv:1205.3005)."}, "notes": ["The bands, and so the gap, were made self-consistent with spin–orbit coupling, with no atom moved.", "The crystal has an inversion, which with time reversal keeps every level twofold, so no band's spins are split.", "Coordinates of k are in the reciprocal axes of the conventional cell.", "The remaining notes are on the crystal's structure and ground state.", "The gap in r²SCAN is typically 20 to 30% too narrow, by our tests."], "structure": {"cell": {"a": 12.412, "b": 3.508, "c": 6.395, "beta": 111.86}, "sites": [["K", "4i", 0.14, 0, 0.5682], ["Li", "4i", 0.3167, 0, 0.0175], ["Ce", "2a", 0, 0, 0], ["O", "4i", 0.1941, 0, 0.1368], ["O", "4i", 0.4815, 0, 0.2143]], "relaxed_in": "r²SCAN", "starting_structure": "a calculated one from the Alexandria database"}, "values": {"r²SCAN_gap_without_the_coupling_eV": 2.62, "r²SCAN_gap_with_the_coupling_eV": 2.53, "valence_top_at": "near k = (0.5, 0.5, −0.51)", "conduction_bottom_at": "Γ", "valence_spin_splitting_meV": 0, "valence_spin_splitting_coefficient_α_eV_Å": 0, "conduction_spin_splitting_meV": 0, "conduction_spin_splitting_coefficient_α_eV_Å": 0}, "ground_state": {"method": "r²SCAN", "program": "dft", "energy_above_hull_meV_per_atom": 23, "magnetic_order": "none"}, "notes_on_the_results": {"notes": ["Without the coupling, the valence edge at the zone-boundary point k = (0.5, 0.5, −0.5) has three levels within 451 meV. With it, the second pair of levels there lies 289 meV lower than the first, and the third 556 meV lower. The closest fit to one threefold level has a split-off energy of 270 meV. That doesn't count as a value, since levels so far apart may be unrelated, and fit by chance.", "Without the coupling, the conduction edge isn't a threefold level that lies clear of the other bands, so it gets no split-off energy."]}, "run_times": {"this_property": ["r²SCAN+SOC single point with band energies (9 atoms, 80 k-points, with a search for the band edges over many further k-points): 13 s on 16 vCPUs (Intel Xeon)."]}}